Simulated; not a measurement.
{"formula": "InSb", "space_group": "F-43m", "property": "a calculation that gave no result", "of": {"calculation": "a random alloy's supercell", "settings": {"element": "In", "by": "Co", "share": 0.37}}, "method": {"name": "a random alloy's supercell, for the crystal as relaxed in r²SCAN+rVV10", "program": "dft"}, "notes": ["The remaining notes are on the crystal's structure and ground state.", "With spin–orbit coupling a gap in r²SCAN+rVV10 is usually too narrow, so it needn't be nearer the real one than the gap without."], "caution": "The crystal's structure or ground state is in some doubt; see the notes after the results.", "structure": {"cell": {"a": 6.522}, "sites": [["In", "4a", 0, 0, 0], ["Sb", "4c", 0.25, 0.25, 0.25]], "relaxed_in": "r²SCAN+rVV10", "starting_structure": "a measured one from the Crystallography Open Database"}, "ground_state": {"method": "r²SCAN+rVV10", "program": "dft", "energy_above_hull_meV_per_atom": 0, "magnetic_order": "none"}, "notes_on_the_results": {"notes": ["It was stopped before it finished.", "The remaining notes are on the crystal's structure and ground state.", "In r²SCAN+rVV10, a gap as narrow as this crystal's is often half the real one, or less."]}, "run_times": {"this_calculation": ["The learned potential PET-OMat, first guess at the structure, which DFT may not use (2 atoms): 9 s on 4 vCPUs (AMD EPYC).", "r²SCAN+rVV10 single point, 11 runs: from 3 s (2 atoms, 11×11×11 k-mesh, light settings) to 79 s (4 atoms, 864 k-points, spin-polarised, light settings) on 4 vCPUs, summing to 3.5 min.", "r²SCAN+rVV10 single point, 3 runs (8 atoms, 432 k-points, spin-polarised, light settings): 15 to 38 s each on 16 vCPUs (AMD EPYC), summing to 74 s.", "r²SCAN+rVV10 relaxation, 3 runs (2 atoms, spin-polarised): from 21 s (9×9×9 k-mesh, 2 steps) to 29 s (2,000 k-points, 4 steps) on 4 vCPUs (AMD EPYC), summing to 74 s.", "r²SCAN+rVV10 relaxation, 5 runs (spin-polarised): from 31 s (4 atoms, 400 k-points, 3 steps) to 3.0 min (4 atoms, 2,916 k-points, 7 steps) on 16 vCPUs (AMD EPYC), summing to 7.0 min.", "r²SCAN+rVV10 single point with band energies (4 atoms, 2,916 k-points, bands at 266 k-points, spin-polarised): 50 s on 16 vCPUs (AMD EPYC).", "The learned potential PET-OMat, relaxations of the shaken end members, with the choice of their supercell (64 atoms): 1.9 min on 4 vCPUs (AMD EPYC).", "icet and the learned potential PET-OMat, search for a special quasirandom structure, and its relaxation to start DFT from (64 atoms): 2.0 min on 4 vCPUs (AMD EPYC).", "r²SCAN+rVV10 relaxation, with its SCF unconverged, 2 runs (64 atoms, 36 k-points, spin-polarised, 1 step): 2.6 to 3.3 h each on 32 vCPUs (AMD EPYC).", "r²SCAN+rVV10 relaxation, out of memory (64 atoms, 36 k-points, spin-polarised): 6 s on 32 vCPUs (AMD EPYC).", "Together these used 191 vCPU-hours."]}}